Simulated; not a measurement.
{"formula": "LaPdO3", "space_group": "R-3c", "property": "magnetic ground state among collinear orders", "method": {"name": "r²SCAN", "program": "dft", "known_error": "On oxides and halides that come out as metals without a U in our tests, it told rightly whether a magnet has a net moment or is an antiferromagnet in 25 of 44, and gave moments to 32 of 38 that have no magnetic order. Its competing phases and elements may have used any of our builds. Put on one zero, their energies agreed within 0.13 meV per atom in nine of ten, but about one magnetic run in fifty ended in another state."}, "notes": ["The moments are spins alone, and a site's is that within a sphere whose radius is about 0.4 of its atom's shortest bond.", "Without a U, r²SCAN can turn an insulating oxide or halide with moments into a metal.", "r²SCAN can give a metal moments that are too large, or that the real one lacks, and can choose the wrong order."], "caution": "Some of these results are doubtful; see the notes after them.", "structure": {"cell": {"a": 5.794, "c": 13.262}, "sites": [["La", "6a", 0, 0, 0.25], ["Pd", "6b", 0, 0, 0], ["O", "18e", 0.4116, 0, 0.25]], "relaxed_in": "r²SCAN", "starting_structure": "a calculated one from the Alexandria database"}, "values": {"magnetic_order": "ferromagnetic", "kind_of_order_is_decided_in_this_method": false, "net_moment_μB_per_formula_unit": 0.27, "magnetisation_T": 0.048, "site_moments_μB": {"Pd": 0.17}, "spin_polarisation_at_fermi_level_percent": -16, "list_of_orders": [{"order": "parallel spins", "energy_meV_per_magnetic_atom": 0}, {"order": "spins opposed in half of the Pd–Pd pairs at 4.01 Å", "energy_meV_per_magnetic_atom": 10.9}, {"order": "no moments", "energy_meV_per_magnetic_atom": 12.1}]}, "ground_state": {"method": "r²SCAN", "program": "dft", "energy_above_hull_meV_per_atom": 62}, "notes_on_the_results": {"notes": ["By their coarse meshes of k-points, the list's energies can be several meV off.", "The polarisation is averaged over about 0.1 eV, and is negative since it favours the minority spin.", "Another structure of this formula, a measured one (COD 4123966) in space group Pnma, lies 20 meV per atom below the crystal.", "The magnetic order is undecided, since the lowest states are too close to rank with confidence. The values are for one of them. The pairs that O bridges at over 140° are Pd–O–Pd at 4.01 Å (151°).", "This is the lowest state found from eight collinear starts. The list's distances and energies, per Pd, are from rougher runs with fewer k-points, on the structure relaxed from parallel spins. With the full k-points, and relaxed only where that promised a gain, the best other state, which has no moments, lies 3.6 meV per Pd higher."]}}